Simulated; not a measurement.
{"formula": "Fr2Mg2Po3", "space_group": "C2/m", "property": "effective masses", "method": {"name": "r²SCAN+rVV10 without spin–orbit coupling or phonons, as the bare bands' conductivity masses, averaged over each edge's carriers at 300 K", "program": "The DFT code and BoltzTraP2 26.3.1", "known_error": "Without spin–orbit coupling, masses in compounds of Tl, Pb, Bi, Po or At can be far off, and in our tests on two lead chalcogenides were about four times the measured ones or more."}, "notes": ["A carrier's mass is the harmonic mean over directions.", "The distance to the next band is the least at one k-point, among the states within 0.1 eV of the edge.", "Spin–orbit coupling on its heavy atoms can change the masses markedly.", "Coordinates of k are in the reciprocal axes of the conventional cell.", "The remaining notes are on the crystal's structure and ground state.", "Nearly all the compounds of Fr and Po from which the hull is built are copies of like elements' compounds, so a missing competing phase is likelier than usual.", "The ground state's two gaps alone don't show whether spin–orbit coupling has inverted the bands.", "Without spin–orbit coupling, the gap in r²SCAN+rVV10 of a compound of Pb, Bi or Po can be far wider than the real one, as it is in PbTe and Bi₂Te₃.", "With spin–orbit coupling a gap in r²SCAN+rVV10 is usually too narrow, unless the bands are inverted, so it needn't be nearer the real one than the gap without."], "values": {"electron_mass_mₑ": 0.17, "electron_masses_by_direction_mₑ": {"at 7° from the normal to the ab plane": 0.18, "across that direction": 0.16}, "electron_density_of_states_mass_mₑ": 0.16, "effective_density_of_conduction_states_at_300_K_per_cm3": 1.6e+18, "conduction_bottom_at": "Γ", "distance_to_the_next_conduction_band_eV": 1.21, "hole_mass_mₑ": 1.2, "hole_masses_by_direction_mₑ": {"along b": 0.45, "at 18° from [101]": 5.0, "at 12° from [10−1]": 8.3}, "hole_density_of_states_mass_mₑ": 2.0, "effective_density_of_valence_states_at_300_K_per_cm3": 7.3e+19, "valence_top_at": "zone-boundary point k = (1, 0, −0.5)", "distance_to_the_next_valence_band_eV": 0.4}, "structure": {"cell": {"a": 15.655, "b": 4.782, "c": 9.775, "beta": 123.33}, "sites": [["Fr", "4i", 0.4317, 0, 0.6489], ["Mg", "4i", 0.1963, 0, 0.0648], ["Po", "2a", 0, 0, 0], ["Po", "4i", 0.1862, 0, 0.7557]], "relaxed_in": "r²SCAN+rVV10", "starting_structure": "a guess, made by putting other elements into another crystal's structure, with its cell estimated from like compounds, by learned potentials and a fit to DFT's volumes"}, "ground_state": {"method": "r²SCAN+rVV10", "program": "dft", "energy_above_hull_meV_per_atom": 45, "magnetic_order": "none"}, "run_times": {"this_property": ["r²SCAN+rVV10 single point with band energies (7 atoms, 36 k-points, bands at 58 k-points): 55 s on 4 vCPUs (Intel Xeon).", "r²SCAN+rVV10 single point with band energies, 5 runs (7 atoms, 36 k-points): from 21 s (bands at 320 k-points) to 35 s (bands at 260 k-points) on 16 vCPUs, summing to 2.5 min.", "BoltzTraP2, band interpolation and Boltzmann transport (7 atoms, 3 bands, 588 irreducible k-points): 23 s on 4 vCPUs (Intel Xeon).", "Together these used 46 vCPU-minutes."]}}